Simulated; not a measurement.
{"formula": "K4CoO4", "space_group": "P4_2/nmc", "property": "band gap", "method": {"name": "HSE06, without phonons or spin–orbit coupling", "program": "dft", "known_error": "In our tests on 44 magnetic insulators of 3d metals, HSE06 missed the measured gap, mostly an edge of absorption, by 0.7 eV on average, and was usually too wide."}, "notes": ["Excitations within a partly filled d shell can absorb light far below this gap.", "The remaining notes are on the crystal's structure and ground state.", "r²SCAN+U can choose the wrong magnetic order, or give one to a crystal that really has none."], "caution": "The crystal's structure or ground state is in some doubt; see the notes after the results.", "values": {"band_gap_eV": 3.36, "gap_type": "indirect, but nearly direct", "valence_top_at": "Z", "conduction_bottom_at": "A", "least_direct_gap_eV": 3.37, "least_direct_gap_at": "Z", "sizes_of_the_largest_moments_within_atomic_spheres_μB": {"Co": 3.06, "O": 0.37}}, "structure": {"origin_choice": 2, "cell": {"a": 7.332, "c": 5.906}, "sites": [["K", "8g", 0.25, 0.0316, 0.6211], ["Co", "2a", 0.75, 0.25, 0.75], ["O", "8g", 0.25, 0.5491, 0.0715]], "relaxed_in": "r²SCAN+U (U = 2.3 eV on Co)", "starting_structure": "a calculated one from the Alexandria database"}, "ground_state": {"method": "r²SCAN+U", "program": "dft", "energy_above_hull_meV_per_atom": 20, "band_gap_eV": 2.19, "magnetic_order": "antiferromagnetic"}, "notes_on_the_results": {"notes": ["The remaining notes are on the crystal's structure and ground state.", "The crystal lies 20 meV per atom above another structure of this formula, one built by analogy with a form of K₄CrO₄, in space group P-1."]}, "run_times": {"this_property": ["HSE06 single point with band energies (18 atoms, 36 k-points, bands at 5 k-points, spin-polarised): 60 s on 16 vCPUs (AMD EPYC)."]}}